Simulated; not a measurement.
{"material": "amorphous Al₀.₈Ti₀.₂O₁.₆ on monolayer MoSe₂", "family": "amorphous insulators on monolayer channels", "design": {"channel": "MoSe2", "host": "Al", "guest": "Ti", "share": 0.2, "nitrogen": 0}, "what": "one cell of amorphous Al₀.₈Ti₀.₂O₁.₆", "formula": "Al36Ti9O72", "method": "Quenched from the melt with the learned potential PET-MAD, which also gave the vibrations, and relaxed with its cell in r²SCAN (our DFT code). The gap with vibrations is from one snapshot, so its difference from the gap at rest is noisy. A gap is at Γ. It passes over one filled level for every 20 anions, and up to as many empty ones that are spread over fewer than ten atoms. Our DFT code is version 0.2.0, and VASP is version 6.6.1, in our patched build r10. PET-MAD gives forces in two ways, as the gradient of its energy and by a quicker direct prediction, which needn't agree with it. This cell was quenched with the gradient, and the glasses in the method's own check against measurements with the direct forces. The optical permittivity is from r²SCAN in VASP.", "check_against_measurements": {"summary": "This method failed its check, against 20 barriers for holes by photoemission on MoS₂ and WS₂ of one or more layers. A change of insulator was 1.31 eV off (root mean square), where 0.5 was allowed and predicting no change gives 1.28. The values were 1.0 eV off, and the worst, one each of TiO₂ and ZnO, 2.5 eV. Three changes of channel on silica were 0.95 eV off, against 0.57. Six conduction edges by internal photoemission were from 0.4 eV too low to 1.4 eV too high. These figures are from before hydrogen was tethered to the anions in the melt. The channel's gap, which the barrier for electrons subtracts, is unchecked, as are the density, the permittivity and the bonds.", "properties": {}}, "caveats": ["By our own rule, a cell is partly crystallised if its cations' strongest Bragg peak is over half a perfect crystal's. Glassy ones have 0.15 to 0.4 of it, and some lie between.", "The hybrid's gaps of these glasses can miss those of real films by about 2 eV either way. Silica's is 9.9 eV against a measured 8.9 (Afanas'ev and Stesmans, 2000)."], "quench_ps": 13.8, "partly_crystallised": false, "density_g_cm3": 3.059, "optical_permittivity_zz": 3.031, "gap_ev": {"r2scan": 4.071, "hse06": 5.415, "dielectric_dependent_pbe0": 7.04, "dielectric_dependent_pbe0_with_vibrations": 6.978}, "cations": {"Al": {"anions_around": 4.444, "median_bond_angstrom": 1.805}, "Ti": {"anions_around": 4.889, "median_bond_angstrom": 1.893}}, "largest_force_left_ev_angstrom": 0.026, "structure_from_learned_potential": {"lattice_angstrom": [[11.181, 0.0, 0.0], [0.0, 11.181, 0.0], [0.0, 0.0, 11.181]], "sites_fractional": [["Al", 0.4191, 0.1865, 0.5315], ["O", 0.8194, 0.2966, 0.0019], ["Al", 0.9727, 0.3155, 0.6644], ["O", 0.5071, 0.9859, 0.7728], ["O", 0.5508, 0.6027, 0.5182], ["O", 0.5905, 0.401, 0.6654], ["O", 0.834, 0.9159, 0.1886], ["Al", 0.691, 0.3787, 0.949], ["O", 0.303, 0.0106, 0.6233], ["Al", 0.4004, 0.6431, 0.0885], ["O", 0.7469, 0.683, 0.6546], ["O", 0.2292, 0.3413, 0.3392], ["O", 0.5082, 0.7381, 0.3078], ["O", 0.9311, 0.5126, 0.1021], ["Al", 0.0987, 0.1845, 0.1368], ["O", 0.4558, 0.2346, 0.162], ["O", 0.6786, 0.5271, 0.8908], ["O", 0.5862, 0.4809, 0.3115], ["O", 0.4493, 0.1996, 0.6947], ["O", 0.8747, 0.8566, 0.7516], ["O", 0.4054, 0.596, 0.9378], ["O", 0.9337, 0.5861, 0.8626], ["O", 0.0163, 0.9367, 0.3754], ["O", 0.4092, 0.0916, 0.9392], ["O", 0.6124, 0.1836, 0.3182], ["Al", 0.0356, 0.5548, 0.9802], ["Ti", 0.6115, 0.3358, 0.2276], ["O", 0.1246, 0.7118, 0.7568], ["Al", 0.1884, 0.8008, 0.0663], ["Al", 0.9259, 0.5864, 0.2455], ["Ti", 0.0768, 0.8439, 0.8365], ["O", 0.7642, 0.6636, 0.2405], ["Al", 0.2924, 0.8844, 0.5226], ["O", 0.2588, 0.2421, 0.5562], ["O", 0.155, 0.8004, 0.5205], ["O", 0.6179, 0.2871, 0.8462], ["Al", 0.001, 0.7853, 0.4338], ["Al", 0.8277, 0.8007, 0.2871], ["O", 0.1684, 0.5298, 0.5514], ["O", 0.8838, 0.9799, 0.5728], ["O", 0.9788, 0.3646, 0.5124], ["Al", 0.889, 0.3606, 0.1324], ["Al", 0.6149, 0.6252, 0.2409], ["O", 0.5368, 0.6873, 0.7707], ["Al", 0.8546, 0.3363, 0.3978], ["O", 0.4712, 0.9834, 0.194], ["O", 0.2909, 0.8994, 0.3566], ["O", 0.0901, 0.5406, 0.3115], ["Al", 0.8061, 0.893, 0.8963], ["O", 0.1166, 0.3645, 0.7201], ["Al", 0.4363, 0.6717, 0.4344], ["O", 0.1189, 0.0965, 0.4823], ["O", 0.9742, 0.7304, 0.2856], ["Al", 0.9312, 0.0244, 0.7163], ["Al", 0.6012, 0.0324, 0.6527], ["Al", 0.4084, 0.8555, 0.2503], ["Al", 0.5678, 0.669, 0.931], ["Al", 0.7044, 0.2934, 0.7075], ["Al", 0.3734, 0.0808, 0.7743], ["O", 0.5501, 0.0879, 0.5128], ["O", 0.8513, 0.1682, 0.4195], ["Al", 0.3767, 0.2169, 0.0281], ["Al", 0.0195, 0.5112, 0.4566], ["Al", 0.4735, 0.1196, 0.2709], ["O", 0.2167, 0.2203, 0.0354], ["O", 0.0199, 0.305, 0.1848], ["O", 0.9797, 0.0943, 0.0728], ["O", 0.3329, 0.5772, 0.375], ["O", 0.1112, 0.902, 0.1594], ["O", 0.4922, 0.8118, 0.9677], ["O", 0.6138, 0.3897, 0.0822], ["O", 0.8558, 0.0605, 0.8502], ["O", 0.3661, 0.1354, 0.3867], ["O", 0.5569, 0.6359, 0.0977], ["O", 0.1995, 0.8775, 0.93], ["O", 0.0008, 0.1612, 0.6607], ["O", 0.7126, 0.3333, 0.4799], ["Al", 0.8072, 0.8364, 0.6012], ["O", 0.781, 0.3319, 0.2445], ["Ti", 0.2395, 0.4867, 0.2817], ["Ti", 0.5786, 0.434, 0.5021], ["Ti", 0.1641, 0.2846, 0.8767], ["O", 0.8322, 0.8052, 0.4458], ["O", 0.9879, 0.6529, 0.5293], ["Ti", 0.5796, 0.7307, 0.6342], ["Ti", 0.5274, 0.9614, 0.9476], ["O", 0.4147, 0.7847, 0.5425], ["O", 0.8407, 0.3581, 0.732], ["O", 0.9504, 0.8681, 0.966], ["O", 0.4598, 0.3377, 0.4815], ["O", 0.6554, 0.8869, 0.6181], ["O", 0.3572, 0.433, 0.7149], ["O", 0.0839, 0.9698, 0.7288], ["O", 0.7115, 0.1501, 0.6411], ["O", 0.0189, 0.247, 0.8954], ["Al", 0.312, 0.4759, 0.9675], ["Al", 0.6888, 0.1692, 0.4646], ["O", 0.2296, 0.1569, 0.7847], ["O", 0.3825, 0.3387, 0.9205], ["Ti", 0.7893, 0.6264, 0.8136], ["O", 0.3177, 0.5087, 0.1282], ["Al", 0.9616, 0.0615, 0.4638], ["O", 0.158, 0.451, 0.9402], ["Al", 0.8994, 0.1659, 0.9542], ["Al", 0.1521, 0.9625, 0.2994], ["Al", 0.9619, 0.9387, 0.1075], ["Al", 0.4764, 0.3387, 0.7732], ["O", 0.6821, 0.9733, 0.9605], ["O", 0.3238, 0.7685, 0.1458], ["O", 0.1651, 0.1142, 0.2601], ["O", 0.1174, 0.6699, 0.0369], ["Al", 0.1592, 0.0999, 0.6449], ["Ti", 0.2412, 0.3972, 0.6182], ["O", 0.8847, 0.4915, 0.3654], ["Al", 0.2177, 0.1944, 0.3942], ["Al", 0.123, 0.6725, 0.6095], ["O", 0.7277, 0.7457, 0.9076]]}, "structure_after_r2scan": {"lattice_angstrom": [[11.044, 0.081, 0.112], [0.081, 11.202, 0.01], [0.112, 0.01, 11.208]], "sites_fractional": [["Al", 0.4172, 0.1825, 0.5341], ["O", 0.8163, 0.2977, 0.0049], ["Al", 0.9734, 0.3154, 0.6627], ["O", 0.5091, 0.9862, 0.7763], ["O", 0.5512, 0.6017, 0.5205], ["O", 0.5894, 0.3993, 0.6663], ["O", 0.8336, 0.916, 0.1875], ["Al", 0.6863, 0.379, 0.9505], ["O", 0.3065, 0.0116, 0.6211], ["Al", 0.3999, 0.6352, 0.0952], ["O", 0.7491, 0.6844, 0.6545], ["O", 0.2284, 0.3411, 0.3493], ["O", 0.5116, 0.739, 0.3088], ["O", 0.9335, 0.5123, 0.1025], ["Al", 0.0956, 0.1853, 0.139], ["O", 0.4513, 0.2338, 0.163], ["O", 0.6751, 0.5271, 0.8927], ["O", 0.5831, 0.4829, 0.3127], ["O", 0.4485, 0.1979, 0.6969], ["O", 0.8726, 0.8604, 0.7501], ["O", 0.405, 0.5963, 0.9427], ["O", 0.9334, 0.5851, 0.862], ["O", 0.0176, 0.9363, 0.3696], ["O", 0.406, 0.0927, 0.9421], ["O", 0.6125, 0.1832, 0.3166], ["Al", 0.0356, 0.5586, 0.979], ["Ti", 0.6082, 0.337, 0.23], ["O", 0.1254, 0.7118, 0.7533], ["Al", 0.1936, 0.8006, 0.0616], ["Al", 0.9276, 0.5865, 0.246], ["Ti", 0.0823, 0.8447, 0.8353], ["O", 0.7669, 0.6638, 0.2402], ["Al", 0.2919, 0.8868, 0.52], ["O", 0.2546, 0.236, 0.5606], ["O", 0.1546, 0.8011, 0.5175], ["O", 0.6169, 0.2868, 0.8478], ["Al", 0.0029, 0.7861, 0.4304], ["Al", 0.8281, 0.8014, 0.2862], ["O", 0.1678, 0.5285, 0.5497], ["O", 0.8874, 0.9796, 0.5715], ["O", 0.9792, 0.3631, 0.5105], ["Al", 0.8872, 0.3622, 0.132], ["Al", 0.6169, 0.6245, 0.2407], ["O", 0.537, 0.6874, 0.7718], ["Al", 0.8568, 0.336, 0.3939], ["O", 0.4744, 0.9823, 0.1908], ["O", 0.2931, 0.8996, 0.3538], ["O", 0.0914, 0.5402, 0.3115], ["Al", 0.8068, 0.8916, 0.8967], ["O", 0.1161, 0.3648, 0.7187], ["Al", 0.4382, 0.6723, 0.4353], ["O", 0.1191, 0.0929, 0.4813], ["O", 0.977, 0.7301, 0.2833], ["Al", 0.9309, 0.0244, 0.7154], ["Al", 0.602, 0.0335, 0.6538], ["Al", 0.4119, 0.8538, 0.2469], ["Al", 0.5665, 0.6697, 0.9323], ["Al", 0.705, 0.2925, 0.7092], ["Al", 0.373, 0.0799, 0.7789], ["O", 0.5528, 0.0881, 0.5136], ["O", 0.8531, 0.1678, 0.4155], ["Al", 0.3737, 0.2184, 0.03], ["Al", 0.0179, 0.5107, 0.4574], ["Al", 0.475, 0.1181, 0.2685], ["O", 0.2122, 0.2253, 0.0362], ["O", 0.0127, 0.302, 0.1955], ["O", 0.9786, 0.0958, 0.0731], ["O", 0.3354, 0.5796, 0.3736], ["O", 0.115, 0.9046, 0.1535], ["O", 0.4928, 0.8137, 0.9673], ["O", 0.6072, 0.3906, 0.0844], ["O", 0.856, 0.0623, 0.8508], ["O", 0.3683, 0.1342, 0.388], ["O", 0.5581, 0.6353, 0.099], ["O", 0.2079, 0.8764, 0.9247], ["O", 0.0016, 0.1619, 0.6631], ["O", 0.7108, 0.3322, 0.4768], ["Al", 0.8083, 0.8372, 0.6005], ["O", 0.7776, 0.3362, 0.2448], ["Ti", 0.2424, 0.4845, 0.2868], ["Ti", 0.5759, 0.4325, 0.5043], ["Ti", 0.162, 0.2868, 0.8749], ["O", 0.8316, 0.8078, 0.4441], ["O", 0.9873, 0.6545, 0.5272], ["Ti", 0.5801, 0.731, 0.6344], ["Ti", 0.5273, 0.9626, 0.9516], ["O", 0.4137, 0.7849, 0.5424], ["O", 0.8398, 0.3608, 0.7312], ["O", 0.953, 0.8692, 0.9643], ["O", 0.454, 0.3379, 0.4877], ["O", 0.6538, 0.8869, 0.6166], ["O", 0.354, 0.4321, 0.7158], ["O", 0.0863, 0.9693, 0.7279], ["O", 0.7127, 0.1506, 0.6414], ["O", 0.0156, 0.2505, 0.8971], ["Al", 0.3101, 0.4768, 0.9673], ["Al", 0.6896, 0.1689, 0.4623], ["O", 0.2272, 0.1552, 0.7873], ["O", 0.3812, 0.3388, 0.9206], ["Ti", 0.7877, 0.624, 0.8125], ["O", 0.3154, 0.5025, 0.1297], ["Al", 0.9626, 0.059, 0.4592], ["O", 0.1566, 0.4529, 0.9384], ["Al", 0.8969, 0.166, 0.9549], ["Al", 0.1552, 0.9622, 0.2935], ["Al", 0.9629, 0.9399, 0.1053], ["Al", 0.4742, 0.3367, 0.774], ["O", 0.6837, 0.9726, 0.9656], ["O", 0.326, 0.766, 0.1461], ["O", 0.1677, 0.1148, 0.2587], ["O", 0.1189, 0.673, 0.032], ["Al", 0.1609, 0.102, 0.6441], ["Ti", 0.2434, 0.3958, 0.6146], ["O", 0.8839, 0.4922, 0.3658], ["Al", 0.2174, 0.1914, 0.395], ["Al", 0.1232, 0.673, 0.6063], ["O", 0.7286, 0.7442, 0.9073]]}, "run_times": ["r²SCAN and HSE06 on the channel in our DFT code, 2 runs (3 to 12 atoms): 10 to 58 s each on 16 vCPUs (AMD EPYC).", "melt and quench of the film with PET-MAD, 16 runs (155 atoms): 1,010 to 2,825 s each on 4 vCPUs (AMD EPYC, Intel Xeon).", "relaxation of the sheet on the film with PET-MAD and D3, 16 runs (191 atoms): 685 to 983 s each on 4 vCPUs (AMD EPYC).", "r²SCAN+rVV10 relaxation of the stack in our DFT code, 16 runs (191 atoms): 87 to 249 s each on 16 vCPUs (AMD EPYC, Intel Xeon).", "melt, quench and vibrations of the glass with PET-MAD, on its energy's gradient, 6 runs (117 atoms): 2,584 to 2,956 s each on 4 vCPUs (Intel Xeon).", "r²SCAN relaxation of the glass in our DFT code, 6 runs (117 atoms): 108 to 408 s each on 16 vCPUs (AMD EPYC, Intel Xeon).", "levels of the glass in our DFT code, once with HSE06 and twice with dielectric-dependent PBE0, 6 runs (117 atoms): 160 to 321 s each on 16 vCPUs (AMD EPYC, Intel Xeon)."]}